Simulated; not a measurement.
{"formula": "AsI3", "space_group": "P-31m", "property": "band gap", "method": {"name": "HSE06, without phonons or spin–orbit coupling, but for the values that name the coupling", "program": "dft", "known_error": "In our tests on 150 semiconductors to which it gave 1 to 4 eV, HSE06 missed the measured gap by 0.3 eV on average, and was up to about 1 eV too narrow in ionic ones."}, "notes": ["HSE06's band edges were sought on its k-mesh, at points where the ground state's bands lie at or near their edges, and where its own levels pointed to a narrower gap. So a place that symmetry doesn't fix is usually taken from those bands, and is only rough.", "The change that spin–orbit coupling makes to the gap is from HSE06 made self-consistent with it.", "In our tests on 16 gaps under 4 eV, HSE06 with the coupling was 0.2 eV narrower than measured on average, and it can be 1 eV narrower in an ionic crystal.", "Coordinates of k are in the reciprocal axes of the conventional cell."], "values": {"band_gap_eV": 2.52, "gap_type": "indirect", "valence_top_at": "near k = (0.12, 0.07, 0.45)", "conduction_bottom_at": "A", "least_direct_gap_eV": 2.58, "least_direct_gap_at": "near k = (0.15, 0, 0.5)", "band_gap_with_spin_orbit_eV": 2.13, "least_direct_gap_with_spin_orbit_eV": 2.18}, "measured": ["Measured on AsI3 (R-3): band gap 2.31 eV (90 K, indirect, optical absorption).", "Measured on AsI3 (R-3): band gap 2.54 eV (single crystal, linear extrapolation to 0 K).", "Measured on AsI3 (R-3): band gap 2.08 eV (293 K, indirect, optical absorption)."], "structure": {"cell": {"a": 7.09, "c": 6.849}, "sites": [["As", "2c", "1/3", "2/3", 0], ["I", "6k", 0.3428, 0, 0.2434]], "relaxed_in": "r²SCAN+rVV10", "starting_structure": "a calculated one from the Alexandria database"}, "ground_state": {"method": "r²SCAN+rVV10", "program": "dft", "energy_above_hull_meV_per_atom": 10, "band_gap_eV": 2.11, "band_gap_with_spin_orbit_eV": 1.74, "magnetic_order": "none"}, "notes_on_the_results": {"notes": ["At their nearest, the two edges' k-points lie 0.17 Å⁻¹ apart.", "The remaining notes are on the crystal's structure and ground state.", "The crystal lies 10 meV per atom above another structure of this formula, a measured one (COD 9008097) in space group R-3, made of separate AsI₃ molecules."]}, "run_times": {"this_property": ["HSE06 single point with band energies, 2 runs (8 atoms): 25 s (3×3×3 k-mesh, bands at 4 k-points) and 49 s (4×4×4 k-mesh, bands at 3 k-points) on 16 vCPUs (Intel Xeon).", "HSE06+SOC single point with band energies (8 atoms, 3×3×3 k-mesh, bands at 4 k-points): 2.3 min on 32 vCPUs (Intel Xeon).", "Together these used 92 vCPU-minutes."]}}